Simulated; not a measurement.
{"formula": "ScP3O9", "space_group": "Cc", "property": "piezoelectric response", "method": {"name": "r²SCAN, from the Berry phases and stresses of strained cells, the Born charges and the vibrations at Γ, at 0 K", "program": "dft", "known_error": "In our tests of r²SCAN on three crystals like wurtzite, d₃₃ was 2 to 20% from the measured one, and a soft crystal's coefficients, or those whose electrons' and atoms' parts largely cancel, can be much further off."}, "notes": ["The coefficients are the independent ones of one domain, in Voigt's notation, with x along a and y in the plane of a and b. e is for a held strain, and d for a free crystal. Both change sign in the inverted crystal.", "The remaining notes are on the crystal's structure and ground state.", "The gap in r²SCAN is typically 20 to 30% too narrow, by our tests."], "caution": "The crystal's structure or ground state is in some doubt; see the notes after the results.", "values": {"largest_longitudinal_e_C_per_m2": 0.15, "largest_longitudinal_d_pC_per_N": 2.1, "largest_shear_d_pC_per_N": 2.6, "size_of_hydrostatic_d_pC_per_N": 2.8, "largest_longitudinal_g_mV_m_per_N": 38.4, "largest_thickness_coupling_k2_percent": 0.6, "largest_shear_thickness_coupling_k2_percent": 0.4, "largest_clamped_film_e31f_C_per_m2": 0.18, "largest_harvesting_figure_GPa": 0.55, "e_C_per_m2": {"e11": 0.09, "e12": 0.18, "e13": 0.1, "e15": 0.01, "e24": -0.09, "e26": -0.04, "e31": 0.01, "e32": -0.04, "e33": 0.07, "e35": 0.06}, "d_pC_per_N": {"d11": 0.5, "d12": 1.5, "d13": 0.7, "d15": 0.7, "d24": -2.3, "d26": -0.5, "d31": 0.4, "d32": -0.8, "d33": 1.3, "d35": 1.8}, "elastic_constants_GPa": {"C11": 116, "C12": 28.0, "C13": 13.6, "C22": 101, "C23": 30.9, "C33": 76.0, "C44": 39.6, "C55": 38.1, "C66": 52.2, "C15": -16.6, "C25": -4.3, "C35": -3.5, "C46": 4.5}}, "structure": {"cell": {"a": 13.619, "b": 6.569, "c": 9.718, "beta": 127.13}, "sites": [["Sc", "4a", 0, 0.2358, 0], ["P", "4a", 0.1439, 0.1044, 0.829], ["P", "4a", 0.2417, 0.4329, 0.7285], ["P", "4a", 0.3543, 0.0851, 0.6691], ["O", "4a", 0.0397, 0.1228, 0.8393], ["O", "4a", 0.1285, 0.0444, 0.2018], ["O", "4a", 0.1536, 0.4182, 0.0952], ["O", "4a", 0.1709, 0.323, 0.7908], ["O", "4a", 0.2599, 0.2615, 0.6295], ["O", "4a", 0.2692, 0.067, 0.0145], ["O", "4a", 0.3621, 0.4905, 0.3824], ["O", "4a", 0.3974, 0.0217, 0.3318], ["O", "4a", 0.4488, 0.1678, 0.653]], "relaxed_in": "r²SCAN", "starting_structure": "a calculated one from the Materials Cloud three-dimensional crystals database, as copied in the data set Massive Atomic Diversity"}, "ground_state": {"method": "r²SCAN", "program": "dft", "energy_above_hull_meV_per_atom": 8, "magnetic_order": "none"}, "notes_on_the_results": {"notes": ["The longitudinal e is largest in size along (x, y, z) = (0.60, 0.00, 0.80), at +0.15 C/m². Of that, −0.15 comes from the electrons with the atoms held, and +0.30 from the atoms' shifts, to which the vibration at 316 cm⁻¹ (47% O and 46% Sc, by kinetic energy) gives +0.36.", "A plate's most nearly longitudinal thickness vibration has a coupling k² of up to 0.6%, with the plate's normal along (x, y, z) = (0.58, 0.00, 0.81). Along it, the static permittivity with the cell held is 6.1, and the stiffness against stretching is 72 GPa. A shear thickness vibration's k² is up to 0.4%, with the normal along (x, y, z) = (0.24, 0.40, 0.89). Its motion is along (x, y, z) = (−0.45, 0.77, −0.46), with an e of 0.08 C/m² in size and a stiffness at zero field of 32.7 GPa. The static permittivity along that normal is 6.1.", "In a film that its substrate holds in the plane, the transverse coefficient e₃₁,f, which is the charge on its faces for a stretch in the plane, is up to 0.18 C/m² in size, with the film's normal along (x, y, z) = (0.83, 0.52, 0.20). With that normal, e₃₁,f is +0.18 C/m² for a stretch along (x, y, z) = (−0.34, 0.75, −0.57), against +0.04 for one across that. Of the +0.18, −0.08 comes from the electrons with the atoms held, and +0.26 from the atoms' shifts, to which the vibration at 316 cm⁻¹ (47% O and 46% Sc, by kinetic energy) gives +0.20. The harvesting figure e₃₁,f²/ε is up to 0.55 GPa, with the normal along (x, y, z) = (0.82, 0.53, 0.21), where the film's relative permittivity is 6.4.", "In size, the largest longitudinal d is 2.1 pC/N, along (x, y, z) = (0.51, 0.00, 0.86). The largest voltage coefficient g of a plate with electrodes on its faces, which is d over the free crystal's permittivity, both along its normal, is 38.4 mV m/N, along (x, y, z) = (0.49, 0.00, 0.87). The largest shear coefficient of any cut is 2.6 pC/N in size, with the field along (x, y, z) = (0.08, 0.46, 0.88), and the shear in a plane that contains the field. The hydrostatic coefficient, which is the polarisation that an equal pressure on all sides gives, is 2.8 pC/N in size.", "The remaining notes are on the crystal's structure and ground state.", "The crystal lies 8 meV per atom above another structure of this formula, one from the Materials Project in space group I-43d."]}, "run_times": {"this_property": ["r²SCAN DFPT Γ-point phonons, permittivity and Born charges with their ground state (26 atoms, 36 k-points, further k-points of its own for the field's response): 69 s on 16 vCPUs (AMD EPYC).", "r²SCAN single point with Berry-phase polarisation, 9 runs (26 atoms, 4×4×4 k-mesh): 9 to 17 s each on 16 vCPUs (AMD EPYC), summing to 2.0 min.", "Together these used 50 vCPU-minutes."]}}